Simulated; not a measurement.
{"formula": "CoCO3", "space_group": "R-3c", "property": "relaxed structure and ground state", "method": {"name": "BLYP", "program": "dft", "in_general": "The crystal is relaxed with density functional theory in a plane-wave PAW code, using BLYP, a GGA functional, with spin. DFT starts from a learned potential's guess (PET-MAD or PET-OMat) where that lies near the starting structure, and from the starting structure too where the guess goes far. A few collinear magnetic orders are tried wherever a moment survives, and the relaxation keeps the starting symmetry unless such an order lowers it. All this is at 0 K, for perfectly ordered crystals, without zero-point energy, spin–orbit coupling, a Hubbard U or long-range dispersion forces."}, "values": {"volume_Å3_per_atom": 9.91, "density_g_per_cm3": 3.99, "formation_energy_eV_per_atom": -1.133, "band_gap_eV": 0.57, "least_direct_gap_eV": 0.71, "magnetic_order": "antiferromagnetic", "net_spin_moment_μB_per_formula_unit": 0.0, "largest_atomic_spin_moment_μB": 2.5}, "structure": {"cell": {"a": 4.737, "c": 15.295}, "sites": [["Co", "6b", 0, 0, 0], ["C", "6a", 0, 0, 0.25], ["O", "18e", 0.2741, 0, 0.25]], "relaxed_in": "BLYP", "starting_structure": "a measured one from the Crystallography Open Database", "before_relaxation": {"space_group": "R-3c", "cell": {"a": 4.662, "c": 14.963}, "sites": [["Co", "6b", 0, 0, 0], ["C", "6a", 0, 0, 0.25], ["O", "18e", 0.2766, 0, 0.25]]}}, "measured": ["Measured at an unlisted temperature: a = 4.662 Å and c = 14.963 Å (Pertlik, Acta Crystallographica C, 1986; COD 9007713). The relaxed volume is 5.5% larger. In the measured cell, the relaxed fractional coordinates put every atom within 0.02 Å of its measured place."], "notes_on_the_results": {"notes": ["Relaxed CoCO₃: space group R-3c, 10 atoms in the primitive cell, 9.91 Å³ per atom, 3.99 g/cm³", "Neighbours: Co has 6 O at 2.15 Å [CoO₆ octahedron]. C has 3 O at 1.30 Å. O has 1 C at 1.30 Å and 2 Co at 2.15 Å. The shortest Co–Co distance is 3.74 Å.", "Formation energy: −1.133 eV per atom, from ferromagnetic hcp Co (space group P6_3/mmc), graphite (space group P6_3/mmc) and O₂ molecules.", "Magnetism: antiferromagnetic, with no net moment. Spins are opposed in all of the Co–Co pairs at 3.74 Å and in none at 4.74 Å. The spins form alternating (001) layers, 2.5 Å apart. The moments within atomic spheres, whose radii are about 0.4 of each atom's shortest bond and so grow with it, are Co ±2.50 μB.", "This is the lowest state found from seven collinear starts. On the structure relaxed from parallel spins, rougher runs with fewer k-points give the states these energies in meV per Co, by the share of Co–Co pairs that are opposed: this order (all at 3.74 Å and none at 4.74 Å), −23; 2/3 at 3.74 Å and 2/3 at 4.74 Å, −13.5; half at 3.74 Å and 2/3 at 4.74 Å, −13.2; 1/3 at 3.74 Å and 2/3 at 4.74 Å, −12.8; parallel, 0. With the full k-points, and relaxed only where that promised a gain, this state lies 23 meV per Co below parallel spins. Relaxing this order promised next to no gain, so its structure is the one to which the parallel start relaxed. The list leaves out further states, from −12.0 up.", "Band gap (BLYP): 0.57 eV, indirect, from the zone-boundary point k = (0, 0.5, 1) to the zone-boundary point k = (0, 0, 1.5). The least direct gap is 0.71 eV, at the zone-boundary point k = (0, 0.5, 1). Here k is in the reciprocal axes of the conventional cell."]}, "run_times": {"this_calculation": ["BLYP single point, 11 runs: from 1 s (10 atoms, 128 k-points, light settings) to 27 s (10 atoms, 432 k-points, spin-polarised) on 4 vCPUs, summing to 1.9 min.", "BLYP relaxation (10 atoms, 200 k-points, spin-polarised, 7 steps): 25 s on 4 vCPUs (AMD EPYC).", "BLYP single point with band energies (10 atoms, 432 k-points, bands at 247 k-points, spin-polarised): 15 s on 16 vCPUs (Intel Xeon).", "BLYP single point with band energies (10 atoms, 432 k-points, bands at 63 k-points, spin-polarised): 27 s on 4 vCPUs (Intel Xeon).", "Together these used 15 vCPU-minutes."]}}